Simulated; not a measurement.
{"formula": "Ba2CrThTe7", "space_group": "Pnma", "property": "Bader charges", "method": {"name": "r²SCAN+rVV10, with Bader's analysis of the density", "program": "our DFT code", "known_error": "In our tests on over 100 crystals, our DFT code's and VASP's mean charges of an element differed by 0.01 e in the median, and by about 0.3 e at most, in perchlorates, where our DFT code's match a calculation with all the electrons."}, "notes": ["Sites are numbered by element in the order of the structure's list, and are given only where an element's atoms differ by 0.05 e or more.", "A Bader charge is not an oxidation state: in a salt it's usually smaller, and in an alloy it also counts how the atoms share the space.", "Our own script averages the atoms' charges, and gives any maximum of the density on a bond between two like atoms of a non-metal or metalloid to those atoms.", "Electrons between the atoms, as in an electride, count as an atom's unless the density has a maximum there.", "The values leave out spin–orbit coupling.", "The remaining notes are on the crystal's structure and ground state.", "r²SCAN+rVV10 can give a metal moments that are too large, or that the real one lacks, and can choose the wrong order."], "values": {"mean_charges_e": {"Ba": 1.43, "Cr": 1.02, "Th": 1.99, "Te": -0.84}, "charges_of_unlike_sites_e": {"Te1": -0.96, "Te2": -0.97, "Te3": -0.96, "Te4": -0.74, "Te5": -0.74}, "mean_basin_volumes_Å3": {"Ba": 28.2, "Cr": 12.0, "Th": 22.9, "Te": 40.1}}, "structure": {"cell": {"a": 12.673, "b": 6.229, "c": 18.866}, "sites": [["Ba", "4c", 0.0535, 0.25, 0.2252], ["Ba", "4c", 0.1765, 0.25, 0.5571], ["Cr", "4a", 0, 0, 0], ["Th", "4c", 0.2099, 0.25, 0.8745], ["Te", "4c", 0.1707, 0.25, 0.0412], ["Te", "4c", 0.3644, 0.25, 0.417], ["Te", "4c", 0.458, 0.25, 0.6183], ["Te", "8d", 0.0755, 0.5004, 0.3989], ["Te", "8d", 0.1931, 0.001, 0.7286]], "relaxed_in": "r²SCAN+rVV10", "starting_structure": "a calculated one from the Materials Project"}, "ground_state": {"method": "r²SCAN+rVV10", "program": "our DFT code", "energy_above_hull_meV_per_atom": 5, "magnetic_order": "antiferromagnetic"}, "run_times": {"this_property": ["Our DFT code, r²SCAN+rVV10 single point with Bader charges (44 atoms, 72 k-points, spin-polarised): 47 min on 16 vCPUs (Intel Xeon)."]}}